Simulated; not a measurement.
{"material": "amorphous SiO₂/largely crystalline HfO₂ with an oxide layer of 75% Al and 25% Ba", "family": "dipole layers between amorphous silica and largely crystalline hafnia", "design": {"dopant": "Ba", "codopant": "Al", "share": 75}, "added_cations_1e14_per_cm2": {"Al": 5.44, "Ba": 1.81}, "method": "Learned potentials made this structure. NEP89 quenched the two films, and PET-MAD relaxed them, and then, with every mass set to 25 u, melted the middle of the stack at 5000 K, held it at 3200 K for 4.5 ps, cooled it to 1400 K in 9 ps and then to 100 K, and relaxed it. r²SCAN at 500 eV (PAW, Γ point, dipole correction) then relaxed it for up to 12 steps, towards 0.12 eV/Å. Atoms tagged 0 stayed where the potentials put them, and those tagged 2 moved as one body. The undoped stacks' and crystalline oxides' values were calculated beforehand in the DFT code, with the same PAW files. A threshold shift is the vacuum step of a blank, which is the same stack with a layer of HfO₂, less this stack's.", "check_against_measurements": "This method missed its check: for six elements, differences between mean shifts were 0.32 V off, where 0.25 was allowed and predicting no change gives 0.44. That supports a large change's direction, and not its size. The other quantities are unchecked. Measured with Al alone, in other stacks: +40 mV for each 10¹⁴/cm² (Suarez-Segovia et al., IEEE Electron Device Letters), and +0.12 V for 0.56 nm of its oxide (Zheng et al., IEEE Transactions on Electron Devices, 2022). No measured shift was compared for Ba.", "limits": "There is no silicon channel, gate metal or fixed charge, and the layer was put at the interface by hand. The potentials have no explicit long-range electrostatics. PET-MAD's energies favour large dipoles more than r²SCAN's do, so it probably exaggerates differences between layers. The slab's free faces can set its gap. The melt's height is fixed by an assumed volume for each oxide, which the added thickness mostly repeats.", "note": "This is one small glass. Its step scatters from glass to glass by 0.6 to 1.2 V, depending on the layer, so only the mean of many is a prediction. A state's shares are as the DFT code divides it among the atoms, and another division would give other shares.", "zero_of_the_shifts": "The blank only adds HfO₂ to HfO₂, which should shift nothing, yet its vacuum step lies 0.26 ± 0.05 V from that of the stack with no layer, for an unknown cause. So the zero of these shifts is unsure by about that much, and those from the blank were mostly more negative than the measured ones.", "threshold_shift_of_all_cells_V": {"mean": -0.43, "standard_error": 0.08, "cells": 127, "mean_from_the_stack_with_no_layer": -0.165}, "r2SCAN": {"vacuum_step_hafnia_less_silica_eV": -0.996, "slab_gap_eV": 4.066, "highest_filled_state_shares": {"O": 0.95, "Si": 0.0, "Hf": 0.04, "Ba": 0.0, "Al": 0.0}, "lowest_empty_state_shares": {"O": 0.41, "Si": 0.0, "Hf": 0.59, "Ba": 0.0, "Al": 0.0}, "threshold_shift_V": -1.39, "largest_force_left_eV_per_angstrom": 0.061, "dopants": {"Al": {"effective_coordination_number": 4.47, "oxygen_bond_angstrom": 1.816, "share_of_its_oxygens_on_Si": 0.29, "share_of_its_oxygens_on_Hf": 0.71}, "Ba": {"effective_coordination_number": 5.23, "oxygen_bond_angstrom": 2.751, "share_of_its_oxygens_on_Si": 0.33, "share_of_its_oxygens_on_Hf": 0.58}}, "Si_O_Si_bridges": 43, "oxygens_on_one_Si": 10, "O_O_bonds": 0}, "structure_from_the_learned_potentials": {"cell_angstrom": [10.5, 10.5, 29.0], "elements": "O Si Si Si O O O Si O O O Si Si O Si O Si Si Si O Si O O Si O O O Si Si O O O O O Si O O Si O O Si O O O O Si O O Si O O O O Si O Si O O O Si Si O O Si O O O O O O O O Hf O O Hf O O O O Hf O O Hf Hf O Hf O O O Hf O Hf O O O O O Hf O Hf O O O Hf O O Hf O O Hf Hf O O Hf O O O O Hf Hf O O O O Hf O Hf O O Hf O O O Hf O O O Hf O Hf O O Hf O Ba Al O O O O O O Al O O O Ba Al Al Al O Al", "tags": "1110001111100100011011100101100111000101100000110010101100000111001000012121221112122112221111122121211122121111212222112211112222121122222211211111111111111111111", "positions_angstrom": [[8.245, 3.684, 17.223], [5.216, 4.932, 11.081], [6.429, 7.237, 9.393], [1.159, 3.825, 6.118], [6.919, 7.622, 6.133], [6.469, 1.469, 6.355], [10.198, 4.256, 10.093], [9.13, 3.683, 11.161], [0.8, 2.613, 15.945], [7.609, 2.023, 13.162], [4.641, 0.032, 11.047], [8.874, 3.632, 6.443], [10.361, 4.846, 8.618], [6.017, 9.302, 13.014], [3.841, 4.795, 5.922], [1.033, 4.197, 7.704], [7.846, 0.888, 7.032], [8.24, 1.019, 10.118], [3.381, 9.711, 10.374], [4.77, 3.497, 5.522], [6.102, 2.742, 13.246], [9.817, 0.592, 10.358], [1.759, 7.199, 13.056], [8.081, 8.376, 7.017], [1.217, 0.791, 8.354], [8.418, 4.781, 12.09], [1.856, 8.238, 7.535], [5.209, 9.006, 14.408], [0.574, 10.444, 9.553], [8.982, 2.022, 6.736], [10.392, 9.069, 8.987], [5.905, 3.78, 12.032], [6.032, 8.369, 10.501], [6.209, 3.282, 14.746], [2.26, 1.358, 7.252], [3.602, 4.779, 7.521], [3.718, 9.927, 8.745], [9.134, 2.44, 13.56], [2.317, 4.683, 5.329], [8.145, 2.616, 10.389], [3.775, 1.316, 14.502], [7.567, 8.204, 8.577], [1.594, 2.268, 6.103], [10.159, 4.002, 5.492], [4.715, 6.122, 5.6], [6.066, 3.047, 6.406], [4.293, 5.839, 12.013], [1.81, 10.233, 10.605], [0.318, 7.854, 8.011], [0.245, 6.421, 8.784], [3.39, 8.305, 11.128], [8.157, 9.908, 6.476], [2.2, 1.23, 13.985], [4.162, 3.597, 8.463], [9.982, 2.781, 12.229], [6.002, 9.708, 11.414], [7.372, 3.883, 5.881], [3.384, 2.216, 8.064], [7.768, 0.681, 8.618], [3.17, 9.232, 7.369], [5.41, 7.195, 6.61], [4.279, 4.101, 9.992], [6.384, 5.865, 10.324], [0.92, 1.29, 15.026], [5.585, 6.609, 8.125], [2.811, 0.039, 6.475], [4.785, 1.782, 13.306], [9.612, 7.793, 6.89], [8.996, 4.578, 7.766], [4.389, 8.449, 6.678], [5.712, 3.369, 7.978], [7.339, 0.101, 11.128], [4.268, 0.032, 23.242], [6.148, 6.243, 17.198], [5.74, 0.033, 21.857], [4.532, 3.114, 19.595], [2.975, 8.79, 23.614], [8.26, 7.032, 21.663], [2.844, 3.457, 18.508], [9.938, 8.848, 20.302], [4.354, 6.919, 16.377], [8.264, 3.532, 21.664], [8.086, 7.276, 18.374], [4.268, 3.533, 23.245], [6.852, 5.286, 22.149], [6.519, 8.62, 20.06], [2.609, 3.901, 16.516], [5.735, 7.034, 21.855], [0.169, 1.782, 23.665], [0.168, 8.784, 23.668], [10.127, 0.254, 19.678], [6.723, 2.106, 20.017], [0.808, 3.621, 19.457], [9.621, 2.31, 19.401], [1.212, 10.32, 18.495], [3.015, 0.034, 21.656], [5.416, 8.782, 23.67], [1.645, 5.381, 20.083], [9.52, 3.532, 23.245], [7.006, 5.245, 20.033], [1.602, 5.287, 22.143], [0.663, 4.373, 17.576], [4.424, 5.674, 19.698], [3.635, 2.306, 15.772], [1.605, 1.785, 22.142], [0.484, 7.036, 21.852], [0.942, 10.35, 15.704], [6.855, 1.783, 22.15], [1.481, 1.646, 20.106], [9.138, 10.232, 18.067], [7.996, 7.146, 16.302], [9.494, 7.022, 19.77], [5.74, 3.534, 21.858], [0.469, 7.356, 18.335], [1.604, 8.785, 22.141], [0.489, 0.034, 21.852], [0.167, 5.284, 23.668], [5.413, 5.284, 23.671], [2.458, 8.827, 20.04], [8.007, 3.571, 19.345], [9.518, 7.034, 23.245], [8.266, 0.027, 21.664], [4.426, 7.866, 18.197], [6.02, 8.405, 15.7], [5.725, 3.458, 18.069], [2.852, 6.927, 19.416], [3.013, 3.535, 21.661], [9.523, 0.031, 23.244], [8.226, 5.286, 23.618], [8.229, 1.785, 23.62], [0.119, 9.172, 17.058], [2.973, 5.289, 23.614], [1.038, 7.647, 15.808], [9.195, 3.753, 14.574], [6.854, 8.783, 22.148], [3.008, 7.043, 21.659], [0.488, 3.536, 21.852], [2.976, 1.786, 23.614], [4.265, 7.035, 23.243], [5.417, 1.783, 23.671], [6.04, 6.878, 19.262], [9.03, 8.71, 15.831], [8.226, 8.783, 23.621], [6.351, 4.311, 16.341], [9.969, 1.204, 14.2], [10.326, 9.122, 13.215], [3.396, 7.227, 12.516], [4.388, 10.337, 14.912], [9.631, 4.914, 19.684], [4.152, 7.749, 14.203], [9.584, 5.854, 16.406], [9.766, 6.611, 13.763], [7.344, 5.73, 14.938], [0.914, 6.522, 14.384], [4.083, 1.168, 19.364], [2.651, 6.17, 17.409], [4.347, 4.956, 15.94], [6.352, 10.498, 18.414], [8.609, 5.335, 13.737], [2.645, 0.138, 19.717], [0.841, 6.222, 16.957], [1.43, 5.128, 15.319], [9.837, 4.023, 16.328]]}, "structure_after_r2SCAN": {"cell_angstrom": [10.5, 10.5, 29.0], "elements": "O Si Si Si O O O Si O O O Si Si O Si O Si Si Si O Si O O Si O O O Si Si O O O O O Si O O Si O O Si O O O O Si O O Si O O O O Si O Si O O O Si Si O O Si O O O O O O O O Hf O O Hf O O O O Hf O O Hf Hf O Hf O O O Hf O Hf O O O O O Hf O Hf O O O Hf O O Hf O O Hf Hf O O Hf O O O O Hf Hf O O O O Hf O Hf O O Hf O O O Hf O O O Hf O Hf O O Hf O Ba Al O O O O O O Al O O O Ba Al Al Al O Al", "tags": "1110001111100100011011100101100111000101100000110010101100000111001000012121221112122112221111122121211122121111212222112211112222121122222211211111111111111111111", "positions_angstrom": [[8.344, 3.789, 17.029], [5.231, 4.95, 11.052], [6.424, 7.254, 9.381], [1.159, 3.825, 6.118], [6.919, 7.622, 6.133], [6.469, 1.469, 6.355], [10.286, 4.215, 10.065], [9.169, 3.674, 11.085], [0.835, 2.71, 15.75], [7.632, 2.035, 13.046], [4.609, 0.06, 11.024], [8.874, 3.632, 6.443], [10.361, 4.846, 8.618], [6.05, 9.351, 12.925], [3.841, 4.795, 5.922], [1.033, 4.197, 7.704], [7.846, 0.888, 7.032], [8.251, 1.041, 10.096], [3.374, 9.718, 10.35], [4.77, 3.497, 5.522], [6.13, 2.746, 13.159], [9.817, 0.593, 10.35], [1.751, 7.269, 12.848], [8.081, 8.376, 7.017], [1.217, 0.791, 8.354], [8.454, 4.809, 11.942], [1.856, 8.238, 7.535], [5.197, 9.078, 14.277], [0.572, 10.444, 9.548], [8.982, 2.022, 6.736], [10.392, 9.069, 8.987], [5.96, 3.825, 11.985], [6.03, 8.412, 10.452], [6.252, 3.211, 14.679], [2.26, 1.358, 7.252], [3.602, 4.779, 7.521], [3.718, 9.927, 8.745], [9.139, 2.464, 13.47], [2.317, 4.683, 5.329], [8.171, 2.641, 10.3], [3.753, 1.369, 14.309], [7.567, 8.204, 8.577], [1.594, 2.268, 6.103], [10.159, 4.002, 5.492], [4.715, 6.122, 5.6], [6.066, 3.047, 6.406], [4.298, 5.839, 11.984], [1.802, 10.217, 10.6], [0.318, 7.854, 8.011], [0.245, 6.421, 8.784], [3.436, 8.281, 11.01], [8.157, 9.908, 6.476], [2.192, 1.345, 13.753], [4.162, 3.597, 8.463], [10.004, 2.767, 12.145], [5.992, 9.758, 11.342], [7.372, 3.883, 5.881], [3.384, 2.216, 8.064], [7.768, 0.681, 8.618], [3.17, 9.232, 7.369], [5.41, 7.195, 6.61], [4.285, 4.104, 9.986], [6.394, 5.895, 10.314], [0.954, 1.374, 14.851], [5.585, 6.609, 8.125], [2.811, 0.039, 6.475], [4.805, 1.811, 13.145], [9.612, 7.793, 6.89], [8.996, 4.578, 7.766], [4.389, 8.449, 6.678], [5.712, 3.369, 7.978], [7.32, 0.156, 11.088], [4.426, 0.159, 22.978], [6.248, 6.329, 16.982], [5.898, 0.16, 21.593], [4.612, 3.24, 19.37], [3.133, 8.917, 23.35], [8.418, 7.159, 21.399], [2.943, 3.578, 18.268], [10.063, 8.962, 20.055], [4.443, 6.984, 16.174], [8.422, 3.66, 21.4], [8.195, 7.401, 18.108], [4.426, 3.66, 22.981], [7.01, 5.413, 21.885], [6.671, 8.746, 19.799], [2.68, 3.998, 16.281], [5.893, 7.161, 21.591], [0.327, 1.909, 23.401], [0.326, 8.911, 23.404], [10.233, 0.378, 19.433], [6.88, 2.21, 19.771], [0.933, 3.743, 19.22], [9.762, 2.436, 19.154], [1.31, 10.421, 18.252], [3.173, 0.161, 21.392], [5.574, 8.909, 23.406], [1.78, 5.504, 19.826], [9.678, 3.66, 22.981], [7.144, 5.378, 19.776], [1.76, 5.414, 21.879], [0.765, 4.505, 17.345], [4.541, 5.785, 19.452], [3.636, 2.358, 15.574], [1.763, 1.912, 21.878], [0.642, 7.163, 21.588], [1.069, 10.433, 15.512], [7.013, 1.91, 21.886], [1.623, 1.766, 19.844], [9.239, 10.361, 17.833], [8.084, 7.232, 16.062], [9.595, 7.148, 19.514], [5.898, 3.661, 21.594], [0.572, 7.463, 18.09], [1.762, 8.912, 21.877], [0.647, 0.162, 21.588], [0.324, 5.411, 23.404], [5.571, 5.411, 23.407], [2.584, 8.958, 19.779], [8.146, 3.686, 19.131], [9.676, 7.161, 22.981], [8.424, 0.154, 21.4], [4.536, 7.971, 17.971], [6.059, 8.505, 15.533], [5.813, 3.565, 17.866], [2.969, 7.051, 19.167], [3.171, 3.662, 21.397], [9.681, 0.158, 22.98], [8.384, 5.413, 23.354], [8.387, 1.912, 23.356], [0.201, 9.268, 16.846], [3.131, 5.416, 23.35], [1.059, 7.737, 15.558], [9.214, 3.818, 14.415], [7.011, 8.91, 21.884], [3.166, 7.17, 21.395], [0.645, 3.663, 21.588], [3.134, 1.913, 23.35], [4.423, 7.162, 22.979], [5.574, 1.91, 23.407], [6.158, 7.002, 19.021], [9.089, 8.82, 15.604], [8.384, 8.91, 23.357], [6.438, 4.391, 16.163], [9.954, 1.239, 14.136], [10.356, 9.195, 13.08], [3.401, 7.24, 12.411], [4.318, 10.378, 14.731], [9.767, 5.042, 19.461], [4.164, 7.798, 14.07], [9.663, 5.938, 16.169], [9.762, 6.687, 13.565], [7.365, 5.797, 14.727], [0.918, 6.586, 14.167], [4.203, 1.293, 19.113], [2.736, 6.29, 17.163], [4.441, 5.024, 15.732], [6.46, 10.624, 18.157], [8.639, 5.389, 13.567], [2.761, 0.264, 19.456], [0.925, 6.326, 16.718], [1.514, 5.219, 15.076], [9.919, 4.107, 16.134]]}, "run_times": ["melt and quench of 2 cells with the learned potential PET-MAD, 64 runs (163 atoms): 2,420 to 5,878 s each on 4 vCPUs (AMD EPYC, Intel Xeon).", "r²SCAN relaxation, 127 runs (163 atoms): 106 to 1,000 s each on 16 vCPUs (AMD EPYC, Intel Xeon).", "HSE06 single point, 4 runs (163 atoms): 404 to 1,352 s each on 16 vCPUs (AMD EPYC, Intel Xeon)."]}